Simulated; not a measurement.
{"material": "amorphous SiO₂/largely crystalline HfO₂ with an oxide layer of 50% La and 50% Na, at 10.9×10¹⁴ cations/cm²", "family": "thinner and thicker dipole layers between amorphous silica and largely crystalline hafnia", "design": {"dopant": "Na", "codopant": "La", "share": 50, "cations": 12}, "added_cations_1e14_per_cm2": {"La": 5.44, "Na": 5.44}, "method": "Learned potentials made this structure. NEP89 quenched the two films, and PET-MAD relaxed them, and then, with every mass set to 25 u, melted the middle of the stack at 5000 K, held it at 3200 K for 4.5 ps, cooled it to 1400 K in 9 ps and then to 100 K, and relaxed it. r²SCAN at 500 eV (PAW, Γ point, dipole correction) then relaxed it for up to 12 steps, towards 0.12 eV/Å. Atoms tagged 0 stayed where the potentials put them, and those tagged 2 moved as one body. The undoped stacks' and crystalline oxides' values were calculated beforehand in the DFT code, with the same PAW files. A threshold shift is the vacuum step of a blank, which is the same stack with a layer of HfO₂, less this stack's. The blank's layer has as many cations as this one. What HSE06 adds to the blank is taken from a blank with eight. No cell was tested for whether bonds still join the silica to the hafnia.", "check_against_measurements": "At this dose the method failed its check. With La, Al and Y, mean shifts from the blank were 0.37 V off, where predicting no shift gives 0.29, though the three came out in the measured order. From the stack with no layer, which wasn't the check's zero, they were 0.20 V off. The measured values were interpolated or scaled from other doses, and the other elements and quantities are unchecked at this one. Measured with La alone, in other stacks: −55 mV for each 10¹⁴/cm² (Suarez-Segovia et al., IEEE Electron Device Letters), and −0.35 V from a cap of unknown dose (Sato et al., VLSI Symposium 2008). No measured shift was compared for Na.", "limits": "There is no silicon channel, gate metal or fixed charge, and the layer was put at the interface by hand. The potentials have no explicit long-range electrostatics. PET-MAD's energies favour large dipoles more than r²SCAN's do, so it probably exaggerates differences between layers. The slab's free faces can set its gap. The melt's height is fixed by an assumed volume for each oxide, which the added thickness mostly repeats.", "note": "This is one small glass. Its step scatters from glass to glass by 0.6 to 1.2 V, depending on the layer, so only the mean of many is a prediction. A state's shares are as the DFT code divides it among the atoms, and another division would give other shares.", "zero_of_the_shifts": "The blank only adds HfO₂ to HfO₂, which should shift nothing, yet its vacuum step lies 0.41 ± 0.05 V from that of the stack with no layer, for an unknown cause. So the zero of these shifts is unsure by about that much, and those from the blank were mostly more negative than the measured ones.", "threshold_shift_of_all_cells_V": {"mean": -1.613, "standard_error": 0.081, "cells": 126, "mean_from_the_stack_with_no_layer": -1.198}, "r2SCAN": {"vacuum_step_hafnia_less_silica_eV": -0.701, "slab_gap_eV": 4.023, "highest_filled_state_shares": {"O": 0.94, "Si": 0.02, "Hf": 0.0, "Na": 0.02, "La": 0.03}, "lowest_empty_state_shares": {"O": 0.42, "Si": 0.0, "Hf": 0.43, "Na": 0.0, "La": 0.15}, "threshold_shift_V": -0.645, "largest_force_left_eV_per_angstrom": 0.111, "dopants": {"La": {"effective_coordination_number": 5.5, "oxygen_bond_angstrom": 2.458, "share_of_its_oxygens_on_Si": 0.5, "share_of_its_oxygens_on_Hf": 0.62}, "Na": {"effective_coordination_number": 4.11, "oxygen_bond_angstrom": 2.35, "share_of_its_oxygens_on_Si": 0.82, "share_of_its_oxygens_on_Hf": 0.36}}, "Si_O_Si_bridges": 39, "oxygens_on_one_Si": 18, "O_O_bonds": 0}, "HSE06_on_that_structure": {"vacuum_step_hafnia_less_silica_eV": -0.796, "slab_gap_eV": 5.075}, "structure_from_the_learned_potentials": {"cell_angstrom": [10.5, 10.5, 30.0], "elements": "O Si Si Si O O O Si O O O O O O O Si O O Si Si O O Si O O Si O O Si O Si O Si O Si O O O Si O O O O O Si Si O O O Si O O O O Si O O Si O O O O O Si O Si O Si Si Si O O O O Hf O O O Hf Hf O Hf O Hf Hf O O Hf O O O O Hf O O O O Hf Hf O O O Hf O O Hf O O O O Hf O Hf Hf O O Hf Hf Hf O O O O O O O O O Hf O O Hf Hf Hf Hf O O O O Hf O O O O O O Na La O Na Na O O O O La Na O La La Na La La Na O O O O", "tags": "000101011001010100111011011100010111100000010000100101010111101011000101121212111112222212121112122222221121222112121211212212111121221211222111111111111111111111111111", "positions_angstrom": [[7.743, 0.365, 5.648], [9.655, 6.299, 8.266], [7.18, 1.645, 6.523], [8.447, 6.561, 11.246], [1.966, 5.513, 5.85], [2.787, 4.037, 9.761], [10.245, 7.582, 7.481], [2.218, 9.558, 10.496], [1.045, 0.162, 10.944], [6.762, 8.245, 5.453], [7.498, 1.3, 8.101], [9.354, 1.465, 10.384], [8.402, 5.485, 7.616], [8.066, 8.319, 14.862], [0.429, 5.288, 8.188], [9.966, 3.771, 16.296], [3.124, 0.401, 6.874], [3.268, 7.054, 7.612], [8.742, 1.504, 11.906], [2.261, 3.499, 11.213], [6.984, 5.841, 11.226], [9.973, 4.476, 5.896], [5.39, 5.447, 11.092], [4.491, 6.102, 12.358], [5.882, 6.712, 7.44], [3.089, 5.693, 13.128], [8.133, 8.129, 11.511], [7.098, 10.155, 10.21], [1.796, 0.036, 7.744], [5.55, 1.588, 6.323], [4.544, 6.226, 8.198], [1.713, 8.228, 11.253], [3.195, 3.532, 8.29], [9.248, 6.553, 9.793], [9.551, 1.356, 14.582], [7.981, 1.616, 14.845], [2.329, 7.009, 13.717], [1.057, 1.199, 8.638], [6.973, 10.341, 8.65], [4.412, 6.795, 5.314], [4.245, 4.676, 7.816], [9.366, 8.758, 5.462], [4.045, 2.17, 8.399], [5.232, 3.888, 11.164], [7.913, 9.271, 6.042], [8.308, 4.665, 6.218], [7.144, 5.593, 5.415], [2.264, 9.379, 8.789], [2.984, 2.442, 12.115], [2.872, 6.86, 6.034], [5.365, 10.351, 8.292], [4.75, 6.309, 9.804], [7.734, 9.245, 7.691], [3.63, 10.115, 10.988], [6.051, 6.814, 5.829], [0.819, 2.905, 10.749], [7.751, 3.126, 6.192], [7.368, 9.521, 11.704], [9.84, 1.988, 13.036], [6.492, 5.999, 15.385], [8.582, 10.413, 12.328], [1.903, 3.441, 7.278], [9.479, 6.166, 12.391], [0.908, 4.65, 6.755], [2.071, 4.93, 12.035], [6.946, 7.534, 15.709], [0.64, 10.018, 6.773], [0.274, 8.526, 6.282], [4.538, 0.976, 7.441], [0.457, 1.431, 10.146], [1.712, 7.989, 5.644], [10.414, 2.418, 15.49], [0.522, 7.686, 15.41], [2.32, 5.771, 22.865], [1.222, 4.336, 18.907], [10.293, 2.276, 22.658], [3.726, 7.406, 20.803], [2.321, 9.272, 22.868], [5.473, 2.172, 20.578], [4.096, 4.139, 17.999], [9.062, 0.663, 20.367], [4.946, 5.8, 20.538], [5.663, 3.703, 16.873], [3.786, 9.27, 24.265], [6.451, 0.527, 23.163], [7.566, 2.278, 22.866], [5.038, 5.776, 22.681], [6.451, 7.525, 23.164], [10.258, 3.469, 17.871], [5.081, 0.524, 24.638], [0.502, 6.288, 18.676], [7.897, 4.027, 24.682], [7.078, 5.252, 17.361], [4.447, 3.707, 19.931], [2.482, 4.807, 17.09], [7.563, 9.277, 22.868], [1.357, 0.528, 20.932], [3.786, 2.27, 24.265], [9.043, 2.275, 24.246], [10.335, 7.526, 24.613], [7.895, 0.528, 24.681], [10.292, 5.774, 22.658], [3.785, 5.77, 24.263], [5.038, 9.276, 22.682], [0.862, 7.795, 20.87], [10.449, 9.699, 20.462], [2.638, 7.52, 24.682], [6.928, 1.88, 19.234], [2.638, 4.02, 24.681], [5.082, 7.522, 24.639], [1.206, 0.52, 23.146], [6.568, 3.986, 21.138], [2.156, 7.339, 19.328], [1.206, 4.02, 23.144], [6.254, 7.415, 20.999], [2.638, 0.52, 24.686], [7.524, 10.295, 19.286], [9.043, 5.774, 24.246], [1.896, 6.222, 15.705], [2.923, 5.487, 19.548], [10.337, 4.022, 24.614], [3.192, 4.859, 14.497], [10.334, 0.525, 24.614], [5.082, 4.024, 24.64], [8.165, 4.959, 19.036], [5.039, 2.277, 22.682], [0.425, 4.088, 20.691], [6.317, 0.226, 21.093], [4.766, 9.2, 20.609], [5.364, 5.762, 18.512], [2.321, 2.269, 22.868], [4.27, 8.997, 17.352], [1.206, 7.521, 23.144], [9.042, 9.275, 24.246], [2.412, 0.66, 18.995], [7.565, 5.776, 22.867], [8.078, 10.469, 17.458], [2.476, 2.654, 18.579], [7.896, 7.525, 24.68], [6.451, 4.026, 23.164], [10.291, 9.275, 22.658], [3.197, 9.138, 19.228], [5.736, 9.257, 18.821], [7.687, 7.223, 17.19], [0.762, 9.856, 18.617], [4.028, 0.758, 20.226], [1.765, 6.376, 10.029], [9.626, 8.92, 16.804], [5.184, 2.009, 13.902], [3.041, 2.528, 14.484], [10.469, 4.315, 13.177], [5.613, 8.517, 15.918], [7.387, 2.316, 12.035], [8.361, 4.059, 16.2], [10.131, 10.362, 14.775], [9.131, 6.486, 20.363], [4.133, 8.45, 12.441], [0.299, 4.96, 15.563], [6.629, 3.518, 14.135], [5.038, 1.463, 11.633], [7.288, 1.992, 16.984], [10.49, 8.323, 13.271], [8.858, 2.924, 20.464], [6.648, 10.306, 14.618], [3.437, 0.232, 17.211], [2.835, 7.526, 17.201], [6.037, 9.671, 12.522], [8.818, 8.667, 19.618]]}, "structure_after_r2SCAN": {"cell_angstrom": [10.5, 10.5, 30.0], "elements": "O Si Si Si O O O Si O O O O O O O Si O O Si Si O O Si O O Si O O Si O Si O Si O Si O O O Si O O O O O Si Si O O O Si O O O O Si O O Si O O O O O Si O Si O Si Si Si O O O O Hf O O O Hf Hf O Hf O Hf Hf O O Hf O O O O Hf O O O O Hf Hf O O O Hf O O Hf O O O O Hf O Hf Hf O O Hf Hf Hf O O O O O O O O O Hf O O Hf Hf Hf Hf O O O O Hf O O O O O O Na La O Na Na O O O O La Na O La La Na La La Na O O O O", "tags": "000101011001010100111011011100010111100000010000100101010111101011000101121212111112222212121112122222221121222112121211212212111121221211222111111111111111111111111111", "positions_angstrom": [[7.743, 0.365, 5.648], [9.655, 6.299, 8.266], [7.18, 1.645, 6.523], [8.505, 6.49, 11.225], [1.966, 5.513, 5.85], [2.776, 4.049, 9.743], [10.245, 7.582, 7.481], [2.265, 9.533, 10.488], [1.115, 0.149, 10.945], [6.762, 8.245, 5.453], [7.498, 1.3, 8.101], [9.406, 1.429, 10.343], [8.402, 5.485, 7.616], [8.466, 8.192, 14.606], [0.429, 5.288, 8.188], [10.371, 3.588, 16.206], [3.124, 0.401, 6.874], [3.268, 7.054, 7.612], [8.829, 1.448, 11.875], [2.324, 3.474, 11.2], [7.083, 5.726, 11.101], [9.973, 4.476, 5.896], [5.492, 5.352, 10.978], [4.689, 5.995, 12.288], [5.882, 6.712, 7.44], [3.298, 5.613, 13.057], [8.164, 8.043, 11.526], [7.132, 10.098, 10.197], [1.796, 0.036, 7.744], [5.55, 1.588, 6.323], [4.544, 6.226, 8.198], [1.742, 8.189, 11.209], [3.195, 3.532, 8.29], [9.304, 6.58, 9.785], [9.821, 1.226, 14.474], [8.263, 1.476, 14.79], [2.631, 6.958, 13.664], [1.057, 1.199, 8.638], [6.973, 10.341, 8.65], [4.412, 6.795, 5.314], [4.245, 4.676, 7.816], [9.366, 8.758, 5.462], [4.045, 2.17, 8.399], [5.279, 3.8, 10.938], [7.913, 9.271, 6.042], [8.308, 4.665, 6.218], [7.144, 5.593, 5.415], [2.264, 9.379, 8.789], [3.064, 2.411, 12.079], [2.872, 6.86, 6.034], [5.365, 10.351, 8.292], [4.797, 6.306, 9.787], [7.734, 9.245, 7.691], [3.69, 10.059, 10.969], [6.051, 6.814, 5.829], [0.868, 2.887, 10.769], [7.751, 3.126, 6.192], [7.432, 9.453, 11.687], [9.995, 1.907, 12.943], [6.942, 5.86, 15.195], [8.652, 10.358, 12.278], [1.903, 3.441, 7.278], [9.554, 6.046, 12.333], [0.908, 4.65, 6.755], [2.184, 4.909, 12.023], [7.395, 7.398, 15.496], [0.64, 10.018, 6.773], [0.274, 8.526, 6.282], [4.538, 0.976, 7.441], [0.51, 1.415, 10.158], [1.712, 7.989, 5.644], [10.764, 2.24, 15.367], [0.806, 7.503, 15.334], [2.874, 5.617, 22.665], [1.717, 4.185, 18.729], [10.847, 2.122, 22.459], [4.292, 7.249, 20.602], [2.875, 9.118, 22.668], [6.002, 2.035, 20.391], [4.566, 4.024, 17.816], [9.577, 0.485, 20.231], [5.509, 5.647, 20.342], [6.13, 3.593, 16.686], [4.341, 9.116, 24.066], [7.005, 0.373, 22.964], [8.12, 2.124, 22.666], [5.592, 5.622, 22.481], [7.005, 7.371, 22.964], [10.71, 3.266, 17.773], [5.636, 0.37, 24.438], [1.025, 6.135, 18.49], [8.451, 3.873, 24.482], [7.557, 5.164, 17.203], [5.004, 3.562, 19.717], [2.929, 4.674, 16.949], [8.118, 9.123, 22.669], [1.907, 0.371, 20.744], [4.34, 2.116, 24.066], [9.597, 2.121, 24.046], [10.89, 7.372, 24.413], [8.449, 0.374, 24.481], [10.846, 5.621, 22.458], [4.339, 5.616, 24.063], [5.592, 9.122, 22.482], [1.398, 7.652, 20.679], [10.991, 9.563, 20.261], [3.192, 7.366, 24.482], [7.465, 1.731, 19.078], [3.193, 3.866, 24.481], [5.636, 7.368, 24.439], [1.761, 0.367, 22.946], [7.113, 3.84, 20.945], [2.693, 7.162, 19.164], [1.76, 3.866, 22.944], [6.842, 7.238, 20.803], [3.192, 0.366, 24.486], [8.031, 10.139, 19.135], [9.597, 5.62, 24.046], [2.238, 6.114, 15.621], [3.434, 5.307, 19.398], [10.891, 3.868, 24.414], [3.452, 4.749, 14.393], [10.888, 0.371, 24.414], [5.636, 3.87, 24.44], [8.654, 4.882, 18.86], [5.593, 2.123, 22.483], [0.956, 3.939, 20.523], [6.838, 0.074, 20.905], [5.27, 9.072, 20.422], [5.839, 5.664, 18.306], [2.875, 2.115, 22.668], [4.756, 8.829, 17.2], [1.76, 7.368, 22.944], [9.596, 9.121, 24.046], [2.939, 0.526, 18.802], [8.119, 5.622, 22.667], [8.504, 10.354, 17.3], [2.992, 2.52, 18.407], [8.45, 7.371, 24.48], [7.005, 3.872, 22.964], [10.846, 9.121, 22.459], [3.682, 8.995, 19.07], [6.241, 9.09, 18.653], [8.165, 7.109, 16.963], [1.265, 9.789, 18.412], [4.564, 0.622, 20.017], [1.755, 6.321, 10.036], [10.091, 8.825, 16.722], [5.317, 1.954, 13.849], [3.165, 2.449, 14.438], [10.587, 4.239, 13.134], [6.061, 8.356, 15.752], [7.494, 2.286, 12.024], [8.779, 3.894, 16.111], [10.436, 10.244, 14.614], [9.637, 6.361, 20.198], [4.226, 8.372, 12.393], [0.695, 4.776, 15.484], [6.847, 3.4, 14.152], [5.124, 1.412, 11.624], [7.692, 1.87, 16.89], [10.592, 8.2, 13.208], [9.399, 2.757, 20.262], [6.91, 10.214, 14.552], [3.971, 0.074, 17.037], [3.286, 7.39, 17.05], [6.114, 9.604, 12.524], [9.378, 8.535, 19.353]]}, "run_times": ["melt and quench of 2 cells with the learned potential PET-MAD, 64 runs (168 atoms): 3,001 to 10,819 s each on 4 vCPUs (AMD EPYC, Intel Xeon).", "r²SCAN relaxation, 126 runs (168 atoms): 140 to 1,086 s each on 16 vCPUs (AMD EPYC, Intel Xeon).", "HSE06 single point, 4 runs (168 atoms): 629 to 934 s each on 16 vCPUs (AMD EPYC, Intel Xeon)."]}